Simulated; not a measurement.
{"formula": "ZnGa2S4", "space_group": "I-4", "property": "point defect", "of": {"defect": "F on S's site"}, "method": {"name": "r²SCAN supercell at one k-point, searched from several starting structures in PBEsol, corrected for its size, and set against HSE06's band edges", "program": "VASP 6.6.1, with our DFT code for the band edges and the permittivity, and pydefect 0.10.1 for the correction", "known_error": "Twenty donors' levels were 0.15 eV from measured ones on average, but the seven deeper than 0.1 eV were 0.4 off and the worst 1.4; formation energies were 0.5 eV off for Schottky and Frenkel pairs, nearly all in halides, and a like calculation of neutral oxygen vacancies was 0.8 eV off."}, "notes": ["Charges from +1 to −3 were calculated, in a supercell of 56 atoms whose images lie 10.6 Å apart. There, at one mean-value k-point, away from Γ, VASP relaxed 17 defect structures with PBEsol, and then, with r²SCAN, the best at each charge that the defect held. A relaxation stops, often at its first step in the second functional, once it is predicted to gain under 4 meV more in the first or 8 meV in the second, and that gain is counted. One that runs out of steps may have up to 50 meV left. The size correction (after Kumagai and Oba) uses a static permittivity of 8.4 to 8.9 by axis.", "The remaining notes are on the crystal's structure and ground state.", "The gap in r²SCAN is typically 20 to 30% too narrow, by our tests."], "caution": "Some of these results are doubtful; see the notes after them.", "structure": {"cell": {"a": 5.311, "c": 10.399}, "sites": [["Zn", "2a", 0, 0, 0], ["Ga", "2b", 0, 0, 0.5], ["Ga", "2c", 0, 0.5, 0.25], ["S", "8g", 0.241, 0.2503, 0.6301]], "relaxed_in": "r²SCAN", "starting_structure": "a calculated one from the Materials Project"}, "values": {"host_band_gap_eV": 3.54, "stable_charges": [1, -1], "transition_levels": [{"charges": "+1/-1", "above_valence_band_eV": 2.35, "below_conduction_band_eV": 1.19}], "formation_energy_with_fermi_level_at_valence_band_top_eV": {"+1": -0.68, "0": 1.84, "-1": 4.03, "-2": 8.0, "-3": 11.38}, "formation_energy_with_fermi_level_in_mid_gap_eV": 1.1, "growth_for_these_energies": {"favours_the_defect": "most", "chemical_potentials_from_elements_at_0_K_eV": {"F": -3.74, "S": -1.16}, "in_equilibrium_with": ["solid ZnS from the Materials Project", "solid GaF₃ from the Materials Project", "solid GaS from the Materials Project"]}, "capture_of_a_carrier": {"charge_before": -1, "captures": "hole", "zero_phonon_line_eV": 2.19, "relaxation_energy_eV": 1.26, "mean_phonon_energy_meV": 20, "huang_rhys_factor": 64.2, "classical_barrier_to_nonradiative_capture_eV": 0.17, "emission_peak_if_radiative_eV": 0.93, "emission_width_at_300_K_eV": 0.62}}, "ground_state": {"method": "r²SCAN", "program": "our DFT code", "energy_above_hull_meV_per_atom": 0, "magnetic_order": "none"}, "notes_on_the_results": {"notes": ["Aligned by the mean electrostatic potential, HSE06's valence-band top lies 0.41 eV below r²SCAN's, and its conduction-band bottom 0.20 eV above r²SCAN's, whose gap is 2.93 eV with the supercell's settings. Unless it is said below, a deep level stays put while those edges move, so its depth changes by that edge's shift.", "The level (+1/−1) takes more than one electron at once (negative U), and there the charge 0 lies 0.16 eV higher.", "At a charge of +1, it has 2 Ga at 1.98 Å, where S had 2 Ga at 2.29 Å and 1 Zn at 2.34 Å (of which 1 Zn is now 3.30 Å away), and lies 0.7 Å off the site. At a charge of −1, it has 1 Zn at 1.95 Å and 1 Ga at 2.00 Å, where S had 2 Ga at 2.29 Å and 1 Zn at 2.34 Å (of which 1 Ga is now 2.85 Å away), and lies 1.0 Å off the site.", "At a charge of −3 it or the atoms near it can rearrange, but the best such structure that was found misses being stable by 0.27 eV where it comes nearest: it has 1 Zn at 1.99 Å and 2 Ga at 2.16 to 2.28 Å, where S had 2 Ga at 2.29 Å and 1 Zn at 2.34 Å (of which 2 Ga are now 3.58 to 3.82 Å away), and lies 2.3 Å off the site, and one Zn atom has moved 1.1 Å towards the defect's site.", "At a charge of −1 the defect can capture a hole from the valence-band top, which frees 2.19 eV. The atoms then move, by 10.5 amu^½ Å in mass-weighted distance, and give 1.26 eV to phonons, so the emission peaks at 0.93 eV. Of that relaxation, 0.10 eV is the correction for the cell's size, mostly for the ions' polarisation beyond it. The motion and its forces are only those within the cell. By the forces that set off that motion, the phonons' mean energy is 20 meV, and so the Huang–Rhys factor is 64. That makes the band 0.37 eV wide at half its height in the cold, and 0.62 eV at 300 K. The two states' parabolas cross 0.17 eV up, which is the classical barrier to capture without light. Any error in HSE06's gap passes into these energies. This capture is at the level (0/−1), 2.19 eV above the valence-band top and 1.35 eV below the conduction-band bottom. That isn't among the levels above, since the state at a charge of 0 misses being stable by 0.16 eV where it comes nearest. In that state, with one unpaired electron and 50% of the atoms' spin on one Ga, it has 1 Ga at 1.90 Å and 1 Zn at 2.09 Å, where S had 2 Ga at 2.29 Å and 1 Zn at 2.34 Å (of which 1 Ga is now 2.78 Å away), and lies 0.8 Å off the site. Stiff modes rule the phonons' mean energy, so the Huang–Rhys factor is a lower bound. In our tests in GaN, this method's emission peaks were 0.15 to 0.9 eV too low.", "F₂ is taken as no richer than at 1000 K and 1 bar, and all else is at 0 K. With the Fermi level less than 0.68 eV above the valence-band top its energy is below zero, so it would form until it had pushed the Fermi level back.", "The size correction reaches 2.0 eV, so the energy at a charge of −3 is less sure. Only the nearest neighbours are listed, so longer bonds may be left out. HSE06 often makes so wide a gap too narrow, by a few tenths of an eV or, in the widest, by over 2 eV, so levels may lie further from one edge or both than is given, and one just inside the true gap may be missed. The edges' error also passes into the formation energies of charged states, and of those with a shallow or localised carrier."]}, "run_times": {"this_property": ["Our DFT code, r²SCAN single point (7 atoms, 75 k-points): 6 s on 4 vCPUs (AMD EPYC).", "Our DFT code, HSE06 single point with band energies (7 atoms, 75 k-points, bands at 3 k-points): 35 s on 16 vCPUs (AMD EPYC).", "Our DFT code, r²SCAN single point with band energies (7 atoms, 128 k-points, bands at 4 k-points): 7 s on 4 vCPUs (AMD EPYC).", "Our DFT code, r²SCAN DFPT Γ-point phonons, permittivity and Born charges with their ground state (7 atoms, 5×5×5 k-mesh, further k-points of its own for the field's response): 15 s on 16 vCPUs (AMD EPYC).", "pydefect, finite-size charge corrections, 19 runs: 2 to 3 s each on 4 vCPUs, summing to 43 s.", "Its runs, timed or not, include those on the perfect crystal, and any on an element, but not those behind its hull of competing phases."]}}